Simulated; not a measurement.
{"formula": "Bi", "space_group": "R-3m", "property": "sound speeds, the Debye temperature, and rough estimates of the thermal conductivity", "method": {"name": "Christoffel's equation for sound, starting from the crystal as relaxed in MS2", "program": "VASP 6.6.1", "in_general": "The elastic constants, from strained cells in the ground state's own method, give the speeds and the Debye temperature. Cahill's model gives the conductivity of a glass, and Slack's formula a rough one for the crystal, with no scattering calculated and the anharmonicity guessed from Poisson's ratio. In our test on 51 measured crystals, with r²SCAN's elastic constants, Slack's was typically off by a factor of 2.6, either way. The ground state's own program gives the stresses. Our own scripts fit the elastic constants to them, and apply the published formulas."}, "values": {"longitudinal_sound_speed_of_a_polycrystal_in_km/s": null, "shear_sound_speed_of_a_polycrystal_in_km/s": null, "Debye_mean_of_the_sound_speeds_in_km/s": null, "highest_sound_speed_in_any_direction_in_km/s": null, "lowest_sound_speed_in_any_direction_in_km/s": null, "acoustic_impedance_of_a_polycrystal_in_MRayl": null, "Debye_temperature_from_the_elastic_constants_in_K": null, "least_lattice_thermal_conductivity_at_300_K_by_Cahill's_model_in_W/(m_K)": null, "lattice_thermal_conductivity_at_300_K_by_Slack's_formula_in_W/(m_K)": null}, "structure": {"cell": {"a": 4.53, "c": 11.49}, "sites": [["Bi", "6c", 0, 0, 0.2374]], "relaxed_in": "MS2", "starting_structure": "a measured one from the Crystallography Open Database"}, "notes_on_the_results": {"notes": ["Sound, from the elastic constants by VASP's MS2: not settled. The energy jumps in a strained cell, as it does where the electrons end in another state, so the stresses give no reliable elastic constants."]}, "run_times": {"this_calculation": ["The learned potential PET-OMat, finite-difference Hessian to precondition DFT's relaxation, 4 runs (2 atoms): 13 to 14 s each on 4 vCPUs (AMD EPYC), summing to 53 s.", "VASP, MS2 relaxation in a fixed cell for the elastic constants, 4 runs (2 atoms, 18×18×18 k-mesh): from 11 min (3 steps) to 15 min (4 steps) on 32 vCPUs, summing to 51 min.", "Together these used 27 vCPU-hours."]}}